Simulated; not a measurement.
{"formula": "Cu4CdZnSn2S8", "space_group": "P-42m", "property": "lattice thermal conductivity", "of": {"temperature_K": 300}, "method": {"name": "the phonons' Boltzmann equation with three-phonon, four-phonon and isotope scattering, and wave-like tunnelling between branches, on forces from r²SCAN", "program": "The DFT code, phono3py 4.13 and FourPhonon 1.3, with our own scripts for the force constants", "known_error": "In our test of r²SCAN near 300 K on 44 crystals that are bonded in three dimensions, it lay typically 13% above single crystals' measured values and 50% above polycrystals', and one in ten was off by a factor of 2."}, "notes": ["Cd and Zn are ordered here on sites with like surroundings, over which a real sample may mix them at random. The conductivity is the ordered model's. Scattering by disorder is left out, so the disordered alloy's may be several times lower, above all where it mixes unlike masses.", "The conductivity is a mean over directions, for the perfect lattice as it is at 0 K, whether or not that survives to this temperature.", "The force constants were fitted to the forces in 86 randomly displaced supercells, with Born charges found by perturbation theory with r²SCAN.", "The strongest bonds set the cubic forces' share, which says little of a loosely held atom.", "The carriers' medians are weighted by the heat that each mode carries, and that of the free path needn't be the product of the other two. These medians follow whichever modes still carry the heat, so more scattering can raise them.", "Branches are counted from the lowest at each wavevector.", "The phonons' mesh has 405 wavevectors, and a listed mode's share of the heat is that of all its equivalent wavevectors together. The modes nearest Γ also stand for the longer waves that the mesh misses, so their shares, and those of the lowest frequencies, depend on the mesh. The four-phonon rates are sampled at random, so the lifetime and share of a mode that is scattered mostly that way can be far off.", "Tunnelling between branches is in the conductivity, and is left out of the shares of the heat and of the medians.", "The grains' walls are taken to scatter every phonon. The values by axis within one grain have the bulk crystal's tunnelling.", "An element's sites are numbered in the order in which the structure lists them.", "Wavevectors q are in the reciprocal axes of the conventional cell.", "The values leave out spin–orbit coupling.", "The remaining notes are on the crystal's structure and ground state.", "r²SCAN puts Cu's and Ag's filled d levels too high, so such a compound's gap is typically 0.6 to 1.1 eV too narrow, and can close."], "values": {"conductivity_W_per_m_K": 6.8, "conductivity_by_axis_W_per_m_K": {"a": 7.3, "b": 7.3, "c": 5.9}, "isotopically_pure_conductivity_W_per_m_K": 6.9, "conductivity_in_100_nm_grains_W_per_m_K": 2.9, "conductivity_by_axis_within_one_100_nm_grain_W_per_m_K": {"a": 3.3, "b": 3.3, "c": 2.2}, "frequency_below_which_heat_is_carried_in_100_nm_grains_cm-1": {"50%": 47, "90%": 104}, "percent_of_heat_by_the_lowest_three_branches_in_100_nm_grains": 65, "lattice_thermal_diffusivity_mm2_per_s": 3.7, "isochoric_heat_capacity_MJ_per_m3_K": 1.85, "heat_carriers": {"median_free_path_nm": 180, "median_speed_km_per_s": 2.3, "median_lifetime_ps": 66, "percent_of_heat_capacity_that_carries_half_the_heat": 0.41}, "frequency_below_which_heat_is_carried_cm-1": {"50%": 33, "90%": 71}, "percent_of_heat_by_frequency_cm-1": {"0 to 20": 18, "20 to 30": 17, "30 to 40": 27, "40 to 50": 19, "50 to 60": 7, "60 to 70": 2, "70 to 80": 2, "80 to 90": 2, "90 to 100": 1, "over 100": 5}, "percent_of_heat_by_branch": {"1": 32, "2": 26, "3": 26, "4": 3, "5": 2, "6": 0, "7 to 48": 11}, "modes_that_carry_the_most_heat": [{"branch": 3, "at": "q = (1/9, 0, 0)", "equivalent_wavevectors": 4, "frequency_cm-1": 31, "speed_km_per_s": 4.4, "lifetime_ps": 130, "percent_of_heat": 9.5}, {"branch": 3, "at": "q = (0, 0, 1/5)", "equivalent_wavevectors": 2, "frequency_cm-1": 28, "speed_km_per_s": 4.5, "lifetime_ps": 160, "percent_of_heat": 5.2}, {"branch": 3, "at": "q = (1/9, 0, 1/5)", "equivalent_wavevectors": 8, "frequency_cm-1": 44, "speed_km_per_s": 4.3, "lifetime_ps": 46, "percent_of_heat": 5.0}, {"branch": 1, "at": "q = (1/9, 0, 1/5)", "equivalent_wavevectors": 8, "frequency_cm-1": 18, "speed_km_per_s": 1.9, "lifetime_ps": 210, "percent_of_heat": 4.4}, {"branch": 2, "at": "q = (1/9, 0, 0)", "equivalent_wavevectors": 4, "frequency_cm-1": 19, "speed_km_per_s": 2.8, "lifetime_ps": 150, "percent_of_heat": 4.3}, {"branch": 2, "at": "q = (1/9, 0, 1/5)", "equivalent_wavevectors": 8, "frequency_cm-1": 27, "speed_km_per_s": 2.8, "lifetime_ps": 86, "percent_of_heat": 3.9}, {"branch": 1, "at": "q = (1/9, 0, 0)", "equivalent_wavevectors": 4, "frequency_cm-1": 18, "speed_km_per_s": 2.6, "lifetime_ps": 140, "percent_of_heat": 3.6}, {"branch": 1, "at": "q = (2/9, 1/9, 1/5)", "equivalent_wavevectors": 16, "frequency_cm-1": 34, "speed_km_per_s": 2.3, "lifetime_ps": 61, "percent_of_heat": 3.0}], "heat_capacity_weighted_anharmonic_linewidth_percent_of_frequency": 2.0, "cubic_forces_at_classical_thermal_displacements_percent_of_harmonic": 22, "four_phonon_percent_of_heat_carrying_phonons_scattering": 20, "tunnelling_percent_of_conductivity": 3}, "structure": {"cell": {"a": 5.488, "c": 10.894}, "sites": [["Cu", "4m", 0, 0.5, 0.256], ["Cd", "1a", 0, 0, 0], ["Zn", "1b", 0.5, 0.5, 0.5], ["Sn", "1c", 0, 0, 0.5], ["Sn", "1d", 0.5, 0.5, 0], ["S", "4n", 0.2569, 0.2569, 0.142], ["S", "4n", 0.2558, 0.2558, 0.6303]], "relaxed_in": "r²SCAN", "starting_structure": "a calculated one from the Materials Project"}, "ground_state": {"method": "r²SCAN", "program": "dft", "energy_above_hull_meV_per_atom": 10, "magnetic_order": "none"}, "notes_on_the_results": {"notes": ["The conductivity would be 26% higher without four-phonon scattering, and unchanged in the relaxation-time approximation.", "Our own correction for the longest sound waves, which phono3py's mesh samples poorly, gives 19% of the conductivity.", "Tunnelling isn't calculated again for the mean values without four-phonon scattering, with one isotope of each element and in grains, but is held at 0.22 W/(m K).", "By the fitted force constants, the lowest optical mode at Γ is 53 cm⁻¹, moving the atoms mostly perpendicular to c, with 35% of its kinetic energy on Cd, 30% on Cu, 18% on S (15% on S1) and 14% on Sn; and the lowest mode of the waves that double the cell, at Z, is 36 cm⁻¹, moving the atoms mostly perpendicular to c, with 28% of its kinetic energy on Cu, 23% on S (15% on S2), 22% on Sn (13% on Sn1) and 20% on Cd. Under 40 cm⁻¹ the fit can be off by tens of cm⁻¹, and can hide a weak instability.", "A separate calculation of its harmonic spectrum, by frozen waves, found no imaginary mode at its own wavevectors."]}, "run_times": {"this_property": ["Drawing of randomly displaced supercells: 2 s on 4 vCPUs (AMD EPYC).", "r²SCAN single point, 90 runs: from 19 s (48 atoms, 16 k-points) to 1.9 min (80 atoms, 16 k-points) on 16 vCPUs (AMD EPYC), summing to 69 min.", "r²SCAN DFPT permittivity and Born charges with their ground state (16 atoms, 128 k-points, further k-points of its own for the field's response): 90 s on 16 vCPUs (AMD EPYC).", "phono3py and FourPhonon, phonon Boltzmann transport with three-phonon scattering and randomly sampled four-phonon processes, after a fit of force constants to given forces (16 atoms, 405 three-phonon q-points): 2.2 min on 16 vCPUs (Intel Xeon).", "Together these used 19 vCPU-hours."]}}